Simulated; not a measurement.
{"formula": "Na2NpO3", "space_group": "C2/m", "property": "refractive index and optical absorption", "method": {"name": "r²SCAN by independent particles, moved to HSE06's gap, without excitons, local fields, phonons or spin–orbit coupling", "program": "dft", "known_error": "We have no test on magnets, and in our tests on 54 other crystals with direct gaps over 1.2 eV, it missed the refractive index measured below the gap by 3% on average."}, "notes": ["Spin–orbit coupling, which is left out, splits a partly filled f shell, and may change the gap and this spectrum markedly.", "The onsets share the error of HSE06's gap. We have no test on such magnets, and in our tests on four magnetic dioxides of actinides HSE06 missed the measured gap by 0.3 eV on average.", "The remaining notes are on the crystal's structure and ground state.", "A partly filled 5f shell has several states in r²SCAN, and a calculation can end in one that is up to 0.1 eV per atom above the lowest, with another gap and another ranking of the magnetic orders.", "The ground state's moments on neptunium are the spins alone, without the orbital moments that spin–orbit coupling brings. The real moments on neptunium, and their order, may be quite different, or they may vanish.", "r²SCAN puts the filled 5f levels of neptunium too high and the empty ones too low, so the real gap may be much wider than r²SCAN's, as it was by 1.5 to 2 eV in our tests of three dioxides.", "With spin–orbit coupling a gap in r²SCAN is usually too narrow, so it needn't be nearer the real one than the gap without.", "r²SCAN can choose the wrong magnetic order, or give one to a crystal that really has none."], "caution": "Some of these results are doubtful; see the notes after them.", "structure": {"cell": {"a": 5.994, "b": 10.34, "c": 5.858, "beta": 110.32}, "sites": [["Na", "2a", 0, 0, 0], ["Na", "2d", 0, 0.5, 0.5], ["Na", "4g", 0, 0.3429, 0], ["Np", "4h", 0, 0.1672, 0.5], ["O", "4i", 0.2122, 0, 0.7234], ["O", "8j", 0.2438, 0.1819, 0.2819]], "relaxed_in": "r²SCAN", "starting_structure": "a calculated one from the Alexandria database"}, "values": {"refractive_index_at_long_wavelengths": 1.85, "electronic_permittivity": 3.42, "refractive_index_at_589_nm": 1.89, "refractive_index_at_589_nm_by_polarisation": {"perpendicular to the ab plane": 1.78, "at 22° from b": 1.93, "at 22° from a": 1.96}, "birefringence_at_long_wavelengths": 0.145, "birefringence_at_589_nm": 0.179, "abbe_number": 22, "onset_of_direct_absorption_at_1_per_μm_eV": 3.36, "onset_above_band_gap_eV": 0.02, "onset_of_direct_absorption_at_10_per_μm_eV": 3.44, "direct_absorption_at_589_nm_per_μm": 0, "efficiency_of_an_ideal_solar_cell_0.5_μm_thick_by_direct_absorption_percent": 1.9}, "ground_state": {"method": "r²SCAN", "program": "dft", "energy_above_hull_meV_per_atom": 0, "magnetic_order": "antiferromagnetic"}, "notes_on_the_results": {"notes": ["Every transition is moved up by 2.00 eV, which makes the least direct gap 3.35 eV, as in HSE06. That is also its band gap, to within 0.02 eV.", "The transition across r²SCAN's least direct gap is forbidden or nearly so: its Kane energy 2|p|²/m is under 0.01 eV. No transition at that point up to 3.0 eV higher has a mean Kane energy of 1 eV. But absorption is strong just above that gap, so the transition across the least direct gap doesn't describe the edge.", "Some polarisation reaches 1 per μm at 3.35 eV, and at 3.48 eV all of them do, a spread of 0.13 eV. The first polarisation lies at 33° from b and the last nearly perpendicular to the ab plane, 76° apart.", "Up to 10 eV, the mean ε₂, smoothed by 0.1 eV, has peaks of 1.1 at 3.5 eV, 0.80 at 4.0 eV, 0.41 at 5.3 eV and 3.8 at 8.1 eV.", "The shift exceeds the gap that it corrects, so the strength of the absorption near the edge is uncertain. Where that absorption is strong, the index is uncertain too, even at long wavelengths. In a magnet one shift for all transitions is crude, and those within an ion's own shell, which colour many such crystals, are missing. Its magnetic order, with its orbitals, has less symmetry than the given structure, and so adds to any difference between polarisations. Domains, or warmth, would average that part out. With Np, spin–orbit coupling could lower the edge by anything from almost nothing to about 1.2 eV, and no value from this spectrum is corrected for that. If p, d or f levels of Np form a band edge, spin–orbit coupling mixes them, which can brighten a weak or forbidden transition, though not one that parity forbids, and can shrink the spread between polarisations. r²SCAN misplaces the f levels of Np, so the transitions from or to them are unreliable.", "The remaining notes are on the crystal's structure and ground state.", "The ground state's band edges weren't searched for again with spin–orbit coupling, so its gap with that may be too wide."]}, "run_times": {"this_property": ["HSE06 single point with band energies, 2 runs (48 atoms, 12 k-points, bands at 6 k-points, spin-polarised): 18 min to 2.0 h each on 32 vCPUs.", "PBEsol+U single point, with its SCF unconverged (48 atoms, 4 k-points, spin-polarised): 25 min on 4 vCPUs (Intel Xeon).", "PBEsol+U single point, 2 runs (48 atoms, 4 k-points, spin-polarised): 1.7 to 23 min each on 4 vCPUs (Intel Xeon).", "PBEsol+U search for the lowest filling of the orbitals (48 atoms, 4 k-points, spin-polarised, light settings): 7.6 min on 16 vCPUs (Intel Xeon).", "r²SCAN single point with independent-particle optics (48 atoms, 72 k-points, 241 empty bands, k·p interpolation between the k-points, spin-polarised): 3.1 h on 16 vCPUs (Intel Xeon).", "r²SCAN single point with independent-particle optics (48 atoms, 72 k-points, 1 k-point for the optics, 157 empty bands, spin-polarised): 19 min on 32 vCPUs (Intel Xeon).", "r²SCAN single point with independent-particle optics, with its SCF unconverged (48 atoms, 72 k-points, 1 k-point for the optics, 157 empty bands, spin-polarised): 13 min on 16 vCPUs (Intel Xeon).", "Together these used 140 vCPU-hours."]}}